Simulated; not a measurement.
{"formula": "MgZr2Co2", "space_group": "Immm", "property": "electric field gradients and quadrupole couplings", "method": {"name": "r²SCAN", "program": "dft", "known_error": "In our tests on 74 crystals, none a known magnet or with a U, 83 quadrupole couplings lay typically 10% from the measured ones, but small ones can be far off, and in four salts with nearly degenerate d orbitals Fe's Mössbauer splittings were mostly 1.6 to 3 times too large."}, "notes": ["The gradients are for atoms at rest. Vzz is the tensor's principal value of largest size. A coupling is the size of eQVzz/h, for the isotope's tabulated quadrupole moment Q (Stone, IAEA, INDC(NDS)-0833, 2021).", "The gradients are those of the magnetic state, whose order, uneven filling of the orbitals or slight distortion can give a site a gradient or an asymmetry that the structure's symmetry forbids. Where it makes a site's atoms differ, the largest is given. An NQR line leaves out the hyperfine field of that order, which would split it.", "The remaining notes are on the crystal's structure and ground state.", "r²SCAN puts the magnetic metals Cr, Fe and Co too low in energy beside many of their compounds, so one that has been made can seem unstable, most of all where that element is among its competing phases.", "r²SCAN can give a metal moments that are too large, or that the real one lacks, and can choose the wrong order."], "caution": "Some of these results are doubtful; see the notes after them.", "values": {"sites": {"Mg": {"Vzz_1e21_V_per_m2": 2.59, "asymmetry": 0.6, "isotope": "25Mg", "quadrupole_coupling_size_MHz": 12.5, "highest_NQR_line_MHz": 3.53}, "Zr": {"Vzz_1e21_V_per_m2": -1.31, "asymmetry": 0.58, "isotope": "91Zr", "quadrupole_coupling_size_MHz": 5.58, "highest_NQR_line_MHz": 1.58}, "Co": {"Vzz_1e21_V_per_m2": 2.96, "asymmetry": 0.37, "Vzz_axis": "along b (towards a neighbouring Co)", "isotope": "59Co", "quadrupole_coupling_size_MHz": 30.1, "highest_NQR_line_MHz": 6.36}}}, "structure": {"cell": {"a": 4.337, "b": 5.301, "c": 7.369}, "sites": [["Mg", "2a", 0, 0, 0], ["Zr", "4j", 0.5, 0, 0.2887], ["Co", "4h", 0, 0.2089, 0.5]], "relaxed_in": "r²SCAN", "starting_structure": "a calculated one from the Alexandria database"}, "ground_state": {"method": "r²SCAN", "program": "dft", "energy_above_hull_meV_per_atom": 144, "magnetic_order": "antiferromagnetic"}, "notes_on_the_results": {"notes": ["By Löwdin's projections, Co's d orbitals hold 7.89 electrons, and dxy + dx²−y² − (dxz + dyz)/2 − dz² is +0.18, with z along the axis of Vzz. These counts move charge from anions to cations, so they compare only between sites with like neighbours, and to about 0.03 electron. A positive imbalance makes Vzz more positive, but uneven p orbitals, which aren't counted, often outweigh it.", "At Mg and Zr, a coarser mesh of k-points may change the gradient by up to a quarter, or by 0.04 × 10²¹ V/m² where it is small."]}, "run_times": {"this_property": ["r²SCAN single point with electric field gradients, 2 runs (10 atoms, spin-polarised): 83 s (1,120 k-points) and 2.3 min (2,288 k-points) on 16 vCPUs (Intel Xeon).", "r²SCAN single point (10 atoms, 576 k-points, spin-polarised): 16 s on 16 vCPUs (AMD EPYC).", "Together these used 63 vCPU-minutes."]}}